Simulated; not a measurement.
{"formula": "Ca2AuAl3", "space_group": "P6_3/mmc", "property": "Mössbauer parameters", "of": {"nucleus": "197Au"}, "method": {"name": "r²SCAN", "program": "dft", "known_error": "Those of linear gold(I) were 11 to 38% too small, and those of square-planar gold(III) up to 1.9 mm/s off, most of all where the measured one is near zero."}, "notes": ["Spin–orbit coupling is left out, which can move the gradients at and beside Au. In our tests it moved some heavy elements' by next to nothing, and Bi's in Bi₂Se₃ by over half.", "The line was fitted to shifts from −1.47 to +2.45 mm/s, so one outside that range may be further off."], "values": {"sites": {"Au": {"isomer_shift_mm_per_s": null, "quadrupole_splitting_mm_per_s": 0.08, "Vzz_1e21_V_per_m2": 0.71, "asymmetry": 0, "Vzz_axis": "along c"}}}, "structure": {"cell": {"a": 5.644, "c": 8.906}, "sites": [["Ca", "4f", "1/3", "2/3", 0.0619], ["Au", "2a", 0, 0, 0], ["Al", "6h", 0.8319, 0.6638, 0.25]], "relaxed_in": "r²SCAN", "starting_structure": "a calculated one from the Alexandria database"}, "ground_state": {"method": "r²SCAN", "program": "dft", "energy_above_hull_meV_per_atom": 10, "magnetic_order": "none"}, "notes_on_the_results": {"notes": ["The parameters are for atoms at rest. Velocities are for the γ ray of 77.3 keV. The splitting has the sign of eQVzz, for the ground level's tabulated quadrupole moment Q of +547 mb (Stone, IAEA, INDC(NDS)-0833, 2021).", "At Au the isomer shift comes out as +3.41 mm/s.", "At Au, a coarser mesh of k-points changes the quadrupole splitting by 0.01 mm/s.", "By Löwdin's projections in the DFT code, Au's d orbitals hold 9.54 electrons, and dxy + dx²−y² − (dxz + dyz)/2 − dz² is +0.06, with z along the axis of Vzz. These counts move charge from anions to cations, so they compare only between sites with like neighbours, and to about 0.03 electron. A positive imbalance makes Vzz more positive, but uneven p orbitals, which aren't counted, often outweigh it.", "The isomer shift is against a source in Pt, from the density at the nucleus by a straight line that is fitted to the measured shifts of 12 sites. It misses those by nearly a fifth of their range, so the shift isn't given as a value."]}, "run_times": {"this_property": ["r²SCAN single point with electric field gradients (12 atoms, 847 k-points): 44 s on 4 vCPUs (Intel Xeon).", "r²SCAN single point with electric field gradients on a coarser k-mesh as a check (12 atoms, 486 k-points): 15 s on 4 vCPUs (Intel Xeon).", "r²SCAN single point (12 atoms, 486 k-points): 18 s on 4 vCPUs (AMD EPYC).", "Together these used 5.1 vCPU-minutes."]}}